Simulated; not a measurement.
{"formula": "HgZnS2", "space_group": "I-42d", "property": "Seebeck coefficient against doping and temperature", "of": {"carriers": "holes"}, "method": {"name": "Boltzmann equation at a constant relaxation time, on HSE06's bands with spin–orbit coupling, as our own script fitted them to its levels and r²SCAN's", "program": "The DFT code and BoltzTraP2 26.3.1", "known_error": "In our tests on 16 doped crystals with gaps under 1 eV in r²SCAN, it missed 66 measured coefficients by 20 μV/K in the median, and nine in ten by under 70."}, "notes": ["BoltzTraP2 interpolated the bands from 144 k-points that symmetry leaves distinct, and misses further points near the edges by about 1 meV.", "Each mass is that of one parabolic band with as many holes and the same conductivity or Seebeck coefficient.", "The values without an axis are for grains of all orientations side by side.", "While one sign of carrier conducts, the coefficient depends on how the relaxation time changes with energy, and not on its length. The second set of values has scattering in proportion to the density of states, which in doped crystals missed measurements by more, nearly always falling short, and sometimes had the wrong sign.", "Doping only moves the Fermi level in the static crystal's bands, which is crude at 10²¹ per cm³. Phonon drag and polarons are left out, and whether the crystal can be so doped or so heated isn't calculated."], "caution": "Some of these results are doubtful; see the notes after them.", "structure": {"cell": {"a": 5.684, "c": 11.142}, "sites": [["Hg", "4a", 0, 0, 0], ["Zn", "4b", 0, 0, 0.5], ["S", "8d", 0.2844, 0.25, 0.125]], "relaxed_in": "r²SCAN", "starting_structure": "a calculated one from the Alexandria database"}, "values": {"net_doping_per_cm3": [1e+18, 1e+19, 1e+20, 1e+21], "seebeck_coefficient_microvolt_per_K": {"300 K": [536, 344, 178, 60], "600 K": [659, 462, 271, 111], "900 K": [721, 523, 327, 150]}, "seebeck_coefficient_with_scattering_by_density_of_states_microvolt_per_K": {"300 K": [419, 232, 98, 35], "600 K": [563, 367, 190, 68], "900 K": [638, 441, 252, 98]}, "seebeck_coefficient_by_axis_microvolt_per_K": {"a": {"300 K": [545, 350, 178, 60], "600 K": [661, 463, 272, 110], "900 K": [721, 523, 327, 150]}, "c": {"300 K": [521, 331, 176, 59], "600 K": [657, 460, 271, 111], "900 K": [721, 523, 328, 152]}}, "conductivity_over_relaxation_time_1e18_per_ohm_m_s": {"300 K": [0.038, 0.37, 3.6, 33], "600 K": [0.035, 0.35, 3.4, 32], "900 K": [0.033, 0.33, 3.3, 31]}, "conductivity_over_relaxation_time_by_axis_1e18_per_ohm_m_s": {"a": {"300 K": [0.036, 0.36, 3.6, 33], "600 K": [0.034, 0.34, 3.4, 32], "900 K": [0.033, 0.33, 3.2, 31]}, "c": {"300 K": [0.041, 0.39, 3.5, 33], "600 K": [0.035, 0.35, 3.4, 32], "900 K": [0.033, 0.33, 3.3, 31]}}, "undoped_seebeck_coefficient_microvolt_per_K": {"900 K": -582}, "undoped_seebeck_coefficient_with_scattering_by_density_of_states_microvolt_per_K": {"900 K": -893}, "undoped_seebeck_coefficient_by_axis_microvolt_per_K": {"a": {"900 K": -590}, "c": {"900 K": -567}}, "undoped_conductivity_over_relaxation_time_1e18_per_ohm_m_s": {"900 K": 0.00025}, "undoped_conductivity_over_relaxation_time_by_axis_1e18_per_ohm_m_s": {"a": {"900 K": 0.00025}, "c": {"900 K": 0.00024}}, "undoped_carriers_of_each_sign_per_cm3": {"900 K": 1300000000000000.0}, "fermi_level_below_the_valence_band_top_eV": {"300 K": [-0.08, -0.02, 0.05, 0.21], "600 K": [-0.24, -0.12, 0.01, 0.2], "900 K": [-0.43, -0.25, -0.06, 0.17]}, "conductivity_mass_in_electron_masses": {"300 K": [0.75, 0.76, 0.79, 0.86], "600 K": [0.82, 0.82, 0.83, 0.88], "900 K": [0.86, 0.86, 0.87, 0.91]}, "seebeck_mass_in_electron_masses": {"300 K": [1.4, 1.4, 1.7, 2.0], "600 K": [1.8, 1.8, 1.9, 2.0], "900 K": [1.9, 1.9, 2.0, 2.0]}, "highest_power_factor_over_relaxation_time_1e10_W_per_m_K2_s": {"300 K": 14, "600 K": 40, "900 K": 70}, "doping_at_that_power_factor_per_cm3": {"300 K": 4e+20, "600 K": 7e+20, "900 K": 1e+21}, "seebeck_coefficient_at_that_power_factor_microvolt_per_K": {"300 K": 102, "600 K": 129, "900 K": 150}, "gap_of_these_bands_eV": 1.62}, "ground_state": {"method": "r²SCAN", "program": "dft", "energy_above_hull_meV_per_atom": 22, "magnetic_order": "none"}, "notes_on_the_results": {"notes": ["The bands are r²SCAN's, corrected by a fit to HSE06's own levels at 42 k-points. Near the edges the fit misses a point that is left out of it by about 7 meV, on average.", "The bands have a gap of 1.62 eV, against a gap of 0.97 eV in r²SCAN with spin–orbit coupling.", "Within 0.3 eV of their top, the valence bands have maxima at Γ (one valley) and at Γ (one valley, shared by 2 bands, 0.06 eV lower).", "The undoped values hang on the gap, and the coefficient above all on the assumption that electrons and holes have the same relaxation time. At 900 K they hold only for a perfect crystal, since a real one's defects can outnumber so few carriers. At 900 K the coefficient can be tens of μV/K off, since the sums count no state over 18 kT from the Fermi level. At 300 and 600 K the gap is too wide for the sums to give them.", "The highest power factor is sought among the dopings of 10¹⁷ to 10²¹ per cm³ that give the coefficient the carriers' own sign, and leave the Fermi level within 0.5 eV of the gap. At 900 K it is still rising at one of those limits.", "The remaining notes are on the crystal's structure and ground state.", "Without spin–orbit coupling, a narrow gap in r²SCAN of a compound of Sb, Te, Hg or Tl can be too wide as well as too narrow."]}, "run_times": {"this_property": ["r²SCAN+SOC single point with band energies, 4 runs (8 atoms, 5×5×5 k-mesh): from 13 s (bands at 19 k-points) to 28 s (bands at 55 k-points) on 16 vCPUs (Intel Xeon), summing to 81 s.", "r²SCAN+SOC single point with band energies (8 atoms, 5×5×5 k-mesh, bands at 6 k-points): 30 s on 4 vCPUs (Intel Xeon).", "Gaussian-process model of a hybrid's correction to the bands, 3 runs: 2 s each on 4 vCPUs (Intel Xeon), summing to 6 s.", "HSE06+SOC single point with band energies, 2 runs (8 atoms, 3×3×3 k-mesh, light settings): 89 s (bands at 16 k-points) and 2.4 min (bands at 20 k-points) on 16 vCPUs (Intel Xeon).", "BoltzTraP2, band interpolation and Boltzmann transport (8 atoms, 10 bands, 144 irreducible k-points): 12 s on 4 vCPUs (Intel Xeon).", "BoltzTraP2, band interpolation and search for valleys (8 atoms, 10 bands, 144 irreducible k-points): 13 s on 4 vCPUs (Intel Xeon).", "Together these used 88 vCPU-minutes."]}}